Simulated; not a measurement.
{"material": "amorphous As₃₉Te₆₁", "nominal_atomic_percent": {"As": 39.0, "Te": 61.0}, "how_its_cells_were_made": "A learned potential (a NEP) cooled 6 melts of about 100 atoms (starting temperature 1200 K) at 0.7 K/ps, under 0.3 GPa, and another, PET-MAD, annealed them. VASP, in r²SCAN+rVV10 without spin, then relaxed each glass's atoms and volume at 0 K. The melts were cooled under a load, which was chosen to bring six trial glasses near their measured densities. So fast a quench leaves more disorder than a real glass has, and the composition may really crystallise or unmix.", "cells": 6, "density": {"method": "The volume that VASP's r²SCAN+rVV10 gave after the learned potential's quench.", "known_error": "It was about 4% under the measured density in 32 chalcogenide glasses and films.", "g_per_cm3": 5.43}, "thermal_conductivity": {"method": "Calculated by the harmonic theory of Allen and Feldman, in r²SCAN+rVV10 without spin, by our plane-wave PAW DFT code. That relaxed each cell's atoms again at its volume, to 0.003 eV/Å, and found its force constants by perturbation theory, at 300 eV and Γ. They were interpolated to 4×4×4 wavevectors, with the long-ranged forces of the Born charges. Those forces are left out in cells 2, 4 and 6, where the filled and empty levels at that k-point, which may be a defect's, lie within 0.5 eV, and the levels there are smeared by 0.05 eV. A mode's diffusivity sums its couplings to the others by the heat flux, and we gave that sum's delta function a Gaussian's standard deviation of 0.28 to 0.31 meV, which is four spacings of the lower half of the modes. The modes have Bose–Einstein statistics, and the structure is frozen at every temperature. Anharmonicity, the long free paths of sound waves, any electrons' heat and a film's interfaces are left out.", "known_error": "It usually reads low, and it failed its check on changes. For about 35 chalcogenide glasses and films at room temperature, it gave a median of about 0.75 of the measured value, and 0.6 to 1.15 for eight in ten. Most bulk selenides read about 0.7, as did Ge₂Sb₂Te₅, the best-measured film, while one laboratory's films and two Te-rich glasses mostly read high. It followed the changes among bulk Ge–Ga–Se glasses, but among like tellurides it did worse than assuming none. Other temperatures are unchecked, and many such glasses soften or crystallise below 600 K.", "numerical_tests": "In tests on about ten chalcogenide cells, another k-point moved the value at 300 K by up to 4%, and the recommended 500 eV by about 1% at most. Leaving out the Born charges' forces lowered it by 2 to 6%. VASP's force constants, with our own sum, gave 7% more in one cell. Twice the atoms moved GeSe₂'s by −1 ± 3%.", "at_300_k_w_per_m_k": 0.139, "its_standard_error_over_the_cells": 0.003, "by_cell_at_300_k_w_per_m_k": {"1": 0.135, "2": 0.132, "3": 0.135, "4": 0.146, "5": 0.147, "6": 0.137}, "thermal_diffusivity_at_300_k_mm2_per_s": 0.113, "by_temperature_w_per_m_k": {"100 K": 0.131, "150 K": 0.136, "200 K": 0.137, "250 K": 0.138, "300 K": 0.139, "400 K": 0.139, "500 K": 0.14, "600 K": 0.14}}, "minimum_thermal_conductivity": {"method": "Cahill and Pohl's formula, for comparison, with the speeds of sound from Voigt's averages of VASP's r²SCAN+rVV10 elastic constants. For those a learned potential proposed how the ions follow a strain.", "known_error": "It reads high. For about 35 chalcogenides, the value at 300 K was a median 1.3 times the measured one, and 1.1 to 2.1 for eight in ten. Such cells' Young's moduli average about 14% under the measured ones, so the speeds are probably a little low.", "longitudinal_and_transverse_speeds_km_per_s": [2.23, 1.21], "at_300_k_w_per_m_k": 0.25, "at_high_temperature_w_per_m_k": 0.25}, "thermodynamics": {"method": "Our harmonic sums over the same r²SCAN+rVV10 modes of our DFT code, at constant volume.", "known_error": "They weren't checked against measurements. They leave out anharmonicity, expansion, the glass transition and the configurational entropy.", "heat_capacity_j_per_g_k": {"100 K": 0.184, "150 K": 0.208, "200 K": 0.218, "250 K": 0.223, "300 K": 0.226, "400 K": 0.229, "500 K": 0.23, "600 K": 0.231}, "vibrational_entropy_at_300_k_j_per_k_and_mole_of_atoms": 47.3, "zero_point_energy_mev_per_atom": 20.3}, "vibrations": {"method": "Our sums over the same harmonic r²SCAN+rVV10 modes and Allen–Feldman diffusivities of our DFT code, with the cells pooled. A participation ratio is 1 where all atoms share a mode's energy equally.", "known_error": "They weren't checked against measurements. In four cells of various glasses, VASP's wavenumbers agreed within about 5 cm⁻¹ (root mean square). So small a cell describes the lowest band poorly, and overstates a localised mode's participation ratio.", "columns": ["per cent of the modes", "their mean diffusivity in mm²/s", "per cent of the conductivity at 300 K", "their mean participation ratio at Γ", "per cent of the infrared intensity at Γ, by the Born charges of cells 1, 3 and 5"], "by_wavenumber_per_cm": {"0 to 20": [3.6, 0.429, 14.1, 0.4, 1.9], "20 to 40": [12.1, 0.266, 29.2, 0.46, 6.2], "40 to 60": [14.7, 0.185, 24.8, 0.45, 9.2], "60 to 80": [14.1, 0.125, 16.0, 0.42, 12.1], "80 to 100": [10.8, 0.082, 8.0, 0.35, 12.1], "100 to 120": [5.9, 0.04, 2.1, 0.21, 10.2], "120 to 140": [3.8, 0.023, 0.8, 0.1, 10.5], "140 to 160": [5.2, 0.023, 1.0, 0.1, 11.1], "160 to 180": [7.0, 0.019, 1.1, 0.1, 10.6], "180 to 200": [10.1, 0.023, 1.9, 0.14, 9.4], "200 to 220": [6.9, 0.013, 0.8, 0.1, 3.7], "220 to 240": [3.9, 0.004, 0.1, 0.05, 2.2], "240 to 260": [1.8, 0.002, 0.0, 0.04, 0.8]}}, "dielectric_response": {"method": "Perturbation theory in r²SCAN+rVV10 by our DFT code, on one shifted k-point, with the ions' part from the harmonic modes at Γ. One soft mode can dominate that part in a cell, so these are medians over cells 1, 3 and 5.", "known_error": "These weren't checked against measurements, and defect levels in a quenched cell's gap can inflate them. In 99 chalcogenide cells the electronic constant was a median 6% above that of a method in VASP, and the static one 9%. In cells 1, 3 and 5, the program warned that the k-points may be too few for this response.", "electronic_dielectric_constant": 18.9, "static_dielectric_constant": 40.2, "mean_born_charges_e": {"As": 0.91, "Te": -0.58}}, "run_times": ["r²SCAN+rVV10 relaxation, perturbation theory with a field and Allen–Feldman sums in our DFT code, 3 runs (98 atoms): 1,184 to 1,610 s each on 16 vCPUs (AMD EPYC).", "r²SCAN+rVV10 relaxation, perturbation theory and Allen–Feldman sums in our DFT code, 3 runs (102 atoms): 2,889 to 3,761 s each on 16 vCPUs (AMD EPYC)."]}